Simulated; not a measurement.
{"formula": "Cu3VS4", "space_group": "P-43m", "property": "the band gap in LAK, TASK, mTASK or HLE17, semilocal stand-ins for a hybrid", "method": {"name": "a meta-GGA made for gaps, starting from the crystal as relaxed in r²SCAN", "program": "VASP 6.6.1", "settings": {"functional": "mTASK"}, "run_in": "mTASK", "in_general": "Each meta-GGA is self-consistent on the ground state's structure and magnetic order, without spin–orbit coupling. In our tests against measured gaps, mean errors for s–p semiconductors and wide-gap insulators were: TASK +0.1 and −0.5 eV, mTASK +0.4 and +0.5, LAK −0.2 and −2.4, HLE17 −0.3 and −1.7, and r²SCAN −0.6 and −2.5. All were low for oxides with empty d shells, and TASK averaged −0.7 in oxides and fluorides. VASP gives the levels, and our own scripts find the band edges. Any check in GPAW calls Libxc through a wrapper of our own for LAK and HLE17, and makes some of its PAW files afresh."}, "values": {"band_gap_in_mTASK_in_eV": 1.44, "excess_of_the_least_direct_gap_over_the_band_gap_in_mTASK_in_eV": 0.27}, "structure": {"cell": {"a": 5.377}, "sites": [["Cu", "3c", 0, 0.5, 0.5], ["V", "1b", 0.5, 0.5, 0.5], ["S", "4e", 0.2634, 0.2634, 0.2634]], "relaxed_in": "r²SCAN", "starting_structure": "a measured one from the Crystallography Open Database"}, "notes_on_the_results": {"notes": ["Band gap in mTASK, by VASP, on the structure that r²SCAN gave: 1.44 eV, indirect, from R to X. The least direct gap is 1.71 eV, at a point near k = (0.5, 0.5, 0.2). Here k is in the reciprocal axes of the conventional cell.", "Band gap in r²SCAN itself, by our DFT code in the ground state: 1.19 eV, indirect, from R to X."]}, "run_times": {"this_calculation": ["VASP, mTASK ground state and band-edge search (8 atoms, 54 k-points): 3.1 min on 16 vCPUs (AMD EPYC)."]}}